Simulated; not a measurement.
{"formula": "Ti2Ta2Zn", "space_group": "Fmmm", "property": "plasma frequency and Fermi velocity", "method": {"name": "r²SCAN", "program": "The DFT code and BoltzTraP2 26.3.1", "known_error": "In our tests on 28 metals, its plasma frequencies missed the measured ones by 13% in the median and were mostly too high, most of all in the magnets Fe and FeSn, at 1.7 and 2.6 times the measured."}, "notes": ["BoltzTraP2 interpolated the bands from 1013 irreducible k-points. The sums over the Fermi surface are at 300 K, without spin–orbit coupling. The plasma frequency is Drude's, unscreened. All electrons are taken to have one mean free path λ, which isn't calculated. Correlations that make electrons heavier are left out.", "These are the figures of the magnetic order that is given, and can change much with that order.", "The remaining notes are on the crystal's structure and ground state.", "r²SCAN can give a metal moments that are too large, or that the real one lacks, and can choose the wrong order."], "structure": {"cell": {"a": 3.508, "b": 4.305, "c": 22.461}, "sites": [["Ti", "8i", 0, 0, 0.4051], ["Ta", "8i", 0, 0, 0.1961], ["Zn", "4a", 0, 0, 0]], "relaxed_in": "r²SCAN", "starting_structure": "a calculated one from the Alexandria database"}, "values": {"plasma_frequency_eV": 4.55, "rms_fermi_velocity_1e5_m_per_s": 3.87, "resistivity_times_mean_free_path_1e-16_ohm_m2": 9.91, "lowest_plasma_frequency_eV": 2.79, "highest_plasma_frequency_eV": 5.69, "resistivity_times_mean_free_path_along_best_axis_1e-16_ohm_m2": 6.35, "resistivity_times_mean_free_path_along_worst_axis_1e-16_ohm_m2": 27.1}, "ground_state": {"method": "r²SCAN", "program": "dft", "energy_above_hull_meV_per_atom": 64, "magnetic_order": "antiferromagnetic"}, "notes_on_the_results": {"notes": ["The plasma frequency is 5.69 eV along a, 4.69 along b and 2.79 along c, with a root mean square of 4.55. On their own k-mesh, these sums have 0.90 states per eV and atom at the Fermi level.", "The resistivity times λ is 6.35 × 10⁻¹⁶ Ω m² along a, 9.23 along b and 27.1 along c, with a harmonic mean of 9.91."]}, "run_times": {"this_property": ["r²SCAN single point with band energies, 5 runs (5 atoms, 1,152 k-points, spin-polarised): from 15 s (bands at 160 k-points) to 31 s (bands at 1,013 k-points) on 16 vCPUs (AMD EPYC), summing to 2.0 min.", "BoltzTraP2, band interpolation and Boltzmann transport, 3 runs (5 atoms, 12 bands): from 9 s (447 irreducible k-points) to 13 s (1,013 irreducible k-points) on 4 vCPUs (Intel Xeon), summing to 35 s.", "Together these used 35 vCPU-minutes."]}}